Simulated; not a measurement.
{"formula": "Mg6MnVO8", "space_group": "P4/mmm", "property": "altermagnetism and spin splitting", "method": {"name": "r²SCAN+U (U = 1.7 eV on Mn and 1 eV on V)", "program": "dft", "known_error": "Its classing of a given order agreed with a second analysis for all 137 antiferromagnets in our tests, so it is as sure as the calculated order and structure."}, "notes": ["These values belong to the calculated collinear order, which may well not be the real one, and another order would have others.", "The remaining notes are on the crystal's structure and ground state.", "In our tests on oxides, the gap in r²SCAN with a U missed measured ones by 0.5 eV on average, and was about as often too wide as too narrow.", "r²SCAN+U can choose the wrong magnetic order, or give one to a crystal that really has none."], "caution": "The crystal's structure or ground state is in some doubt; see the notes after the results.", "structure": {"cell": {"a": 4.258, "c": 8.52}, "sites": [["Mg", "1a", 0, 0, 0], ["Mg", "1c", 0.5, 0.5, 0], ["Mg", "4i", 0, 0.5, 0.2468], ["Mn", "1b", 0, 0, 0.5], ["V", "1d", 0.5, 0.5, 0.5], ["O", "2e", 0, 0.5, 0.5], ["O", "2f", 0, 0.5, 0], ["O", "2g", 0, 0, 0.242], ["O", "2h", 0.5, 0.5, 0.2456]], "relaxed_in": "r²SCAN+U (U = 1.7 eV on Mn and 1 eV on V)", "starting_structure": "a calculated one from the Materials Project"}, "values": {"is_altermagnet": false, "largest_spin_moment_within_a_sphere_μB": 4.14}, "ground_state": {"method": "r²SCAN+U", "program": "dft", "energy_above_hull_meV_per_atom": 36, "magnetic_order": "antiferromagnetic", "kind_of_order_is_decided_in_this_method": false}, "notes_on_the_results": {"notes": ["In the calculated order, spins are opposed in half of the Mn–V pairs at 3.01 Å and in all of the Mn–Mn pairs at 4.26 Å. The real crystal's pattern can be another.", "It isn't an altermagnet, since a translation takes one spin's atoms to the other's, which makes the two spins' bands the same at every k-point. None of the orders that were searched is one.", "The remaining notes are on the crystal's structure and ground state.", "The lowest calculated mixture of competing phases rests on the fitted energy of Mn, with which that metal's compounds are usually off by 0.1 eV for each of its atoms, and seldom by over 0.3. Alloys and other metal-rich compounds of Mn are left out in r²SCAN+U, and one of them might lower the mixture.", "The magnetic order is undecided, since the lowest states are too close to rank with confidence.", "In rougher runs, whose k-points may differ, another magnetic order lies only 1.1 meV per Mn or V atom above the one that is given, and has a gap in r²SCAN+U that is about 0.4 eV narrower.", "In its magnetic order, a distortion strains the crystal by up to 0.4%, which is averaged out in the structure that is given."]}}